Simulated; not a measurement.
{"formula": "V0.5Mn0.5O2", "space_group": "P4_2/mnm", "property": "random alloy", "of": {"alloy": "V1-xMnxO2", "x": 0.5}, "method": {"name": "r²SCAN+U (U = 1.7 eV on Mn and 1 eV on V) on a special quasirandom cell of 48 atoms, at 0 K and without the entropy of mixing; the gap is HSE06's without spin–orbit coupling, from that cell's highest filled level to its lowest empty one", "program": "The DFT code, and icet 4.0 for the arrangement", "known_error": "In our tests on 44 magnetic insulators of 3d metals, HSE06 missed the measured gap, mostly an edge of absorption, by 0.7 eV on average, and was usually too wide."}, "notes": ["The gap is that of one small arrangement, whose outermost levels may lie on a few atoms, so it can differ in a larger cell.", "HSE06 can hold up the moments of an open d shell, and open a false gap in a compound that is really a metal, or make a real gap far too wide.", "r²SCAN+U can choose the wrong magnetic order for an end member, or give one to a crystal that really has none.", "The distances are means over each shared site's 6 nearest atoms.", "The formation energy is relative to Mn's fitted energy, V's fitted energy and O₂'s fitted energy."], "caution": "Some of these results are doubtful; see the notes after them.", "structure": {"cell": {"a": 4.428, "c": 2.92}, "sites": [[{"V": 0.5, "Mn": 0.5}, "2a", 0, 0, 0], ["O", "4f", 0.3029, 0.3029, 0]], "relaxed_in": "r²SCAN+U", "starting_structure": "one between the relaxed VO2 and MnO2, both begun in the structure of VO2, which is a calculated one from the Materials Project"}, "values": {"band_gap_eV": 1.68, "mixing_energy_meV_per_atom": -9.5, "interaction_parameter_eV_per_shared_site": -0.115, "formation_energy_eV_per_atom": -2.156, "net_spin_moment_μB_per_atom": null, "mean_sizes_of_spin_moments_in_atomic_spheres_μB": {"Mn": 2.57, "V": 0.8}, "density_g_per_cm3": 4.93, "volume_Å3_per_atom": 9.54, "volume_above_vegards_law_percent": 0.0, "mean_nearest_neighbour_distances_Å": {"V–O": 1.92, "Mn–O": 1.9}}, "ground_state": {"method": "r²SCAN+U", "program": "dft", "energy_above_hull_meV_per_atom": 53}, "notes_on_the_results": {"notes": ["Among measured and predicted phases the hull is of MnV2O6 (C2/m) and MnO2 (P4_2/mnm), and lies 63 meV per atom below the end members in this structure, from which the mixing energy is taken.", "The cell's spins were started in the ferrimagnetic order that was found for MnO2, but any on V as they lie in VO2, with its ions' orbitals filled as in the end members. No other start was tried, so a lower state may exist, and a real alloy's spins may be disordered. The mixing energy is taken from each end member's own lowest state, which for VO2 is ferromagnetic.", "The cell's net moment of 0.17 μB per atom doesn't count as a value, since it depends on how this one arrangement shares the atoms between the two directions of spin.", "A U can give moments to a compound with one d electron that really has none, as it does the metal SrVO₃, and VO₂, whose ions really pair. An end member here has similarly small moments, so the alloy's values may share that doubt.", "The structure is the supercell's average, in VO2's symmetry, and the atoms lie up to 0.05 Å from its sites. A learned potential took the relaxation's first steps, and DFT finished it.", "Another structure of this formula, one from the Materials Project in space group Imma, lies 47 meV per atom below the crystal. That structure has a formation energy of −2.203 eV per atom and 10.6 Å³ per atom, and is listed with 12 atoms in its primitive cell. On its own mesh of k-points, that structure's gap is 1.5 eV in r²SCAN+U (a full calculation may find another magnetic order, and a gap that differs by about 1 eV)."]}, "run_times": {"this_property": ["r²SCAN+U single point, 31 runs: from 5 s (6 atoms, 300 k-points, light settings) to 48 s (24 atoms, 42 k-points, spin-polarised) on 4 vCPUs (AMD EPYC), summing to 8.8 min.", "r²SCAN+U single point, 66 runs (spin-polarised): from 6 s (24 atoms, 80 k-points, light settings) to 3.2 min (48 atoms, 108 k-points) on 16 vCPUs (AMD EPYC), summing to 22 min.", "r²SCAN+U search for the lowest filling of the orbitals, 3 runs (spin-polarised, light settings): from 15 s (6 atoms, 54 k-points) to 74 s (24 atoms, 18 k-points) on 4 vCPUs (AMD EPYC), summing to 1.9 min.", "r²SCAN+U relaxation, 3 runs (6 atoms): from 10 s (300 k-points, 8 steps) to 14 s (648 k-points, 5 steps) on 4 vCPUs (AMD EPYC), summing to 38 s.", "r²SCAN+U relaxation, 15 runs (spin-polarised): from 14 s (12 atoms, 160 k-points, 6 steps) to 3.4 min (48 atoms, 50 k-points, 5 steps) on 16 vCPUs (AMD EPYC), summing to 11 min.", "r²SCAN+U single point with band energies, 6 runs (spin-polarised): from 9 s (12 atoms, 330 k-points, bands at 34 k-points) to 6.8 min (48 atoms, 108 k-points, bands at 177 k-points) on 16 vCPUs (AMD EPYC), summing to 16 min.", "r²SCAN+U single point with band energies, 2 runs (spin-polarised): 10 s (6 atoms, 648 k-points, bands at 17 k-points) and 27 s (12 atoms, 330 k-points, bands at 7 k-points) on 4 vCPUs (AMD EPYC).", "The learned potential PET-OMat, first guess at the structure, which DFT may not use (24 atoms): 16 s on 4 vCPUs (AMD EPYC).", "The learned potential PET-OMat, relaxations of the shaken end members, with the choice of their supercell (48 atoms): 40 s on 4 vCPUs (Intel Xeon).", "icet and the learned potential PET-OMat, search for a special quasirandom structure, and its relaxation to start DFT from (48 atoms): 28 s on 4 vCPUs (Intel Xeon).", "HSE06 single point with band energies (48 atoms, 24 k-points, bands at 4 k-points, spin-polarised): 6.1 min on 32 vCPUs (AMD EPYC).", "Together these used 17 vCPU-hours.", "Its runs, timed or not, include those on its pure end members."]}}